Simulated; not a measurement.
{"formula": "La3Y13O24", "space_group": "P1", "property": "spin–orbit splittings at the band edges", "method": {"name": "r²SCAN with spin–orbit coupling", "program": "dft", "known_error": "In our tests on 11 semiconductors with no atom heavier than tellurium, r²SCAN's split-off energies were typically 5% under the measured ones (in Carrier and Wei, arXiv:cond-mat/0403409), while its gaps are usually too narrow, and its spin splittings have had only one test against measurement (Sakano et al., arXiv:1205.3005)."}, "notes": ["The bands, and so the gap, were made self-consistent with spin–orbit coupling, with no atom moved.", "Coordinates of k are in the reciprocal axes of the conventional cell.", "The remaining notes are on the crystal's structure and ground state.", "The gap in r²SCAN is typically 20 to 30% too narrow, by our tests."], "values": {"r²SCAN_gap_without_the_coupling_eV": 4.32, "r²SCAN_gap_with_the_coupling_eV": 4.29, "valence_top_at": "near k = (−0.17, 0.37, 0.37)", "conduction_bottom_at": "Γ", "valence_spin_splitting_meV": 21, "conduction_spin_splitting_meV": 0, "conduction_spin_splitting_coefficient_α_eV_Å": "under 0.05"}, "structure": {"cell": {"a": 9.263, "b": 9.329, "c": 9.332, "alpha": 109.59, "beta": 109.28, "gamma": 109.35}, "sites": [["La", "1a", 0, 0, 0], ["La", "1a", 0.0277, 0.2178, 0.7434], ["La", "1a", 0.8031, 0.5248, 0.7754], ["Y", "1a", 0.0298, 0.7141, 0.2499], ["Y", "1a", 0.0654, 0.5035, 0.5595], ["Y", "1a", 0.251, 0.4723, 0.2846], ["Y", "1a", 0.2784, 0.2477, 0.5244], ["Y", "1a", 0.2828, 0.7508, 0.0289], ["Y", "1a", 0.315, 0.0319, 0.7738], ["Y", "1a", 0.4907, 0.9922, 0.4887], ["Y", "1a", 0.5254, 0.7843, 0.8089], ["Y", "1a", 0.5292, 0.2795, 0.3062], ["Y", "1a", 0.5603, 0.4986, 0.061], ["Y", "1a", 0.7414, 0.9621, 0.2731], ["Y", "1a", 0.7752, 0.7443, 0.5192], ["Y", "1a", 0.777, 0.2506, 0.036], ["O", "1a", 0.0053, 0.2168, 0.4729], ["O", "1a", 0.0113, 0.491, 0.3025], ["O", "1a", 0.0199, 0.2714, 0.0092], ["O", "1a", 0.0481, 0.9669, 0.7537], ["O", "1a", 0.0521, 0.4916, 0.7968], ["O", "1a", 0.0568, 0.7879, 0.05], ["O", "1a", 0.2348, 0.9761, 0.4935], ["O", "1a", 0.2585, 0.221, 0.2672], ["O", "1a", 0.2725, 0.7852, 0.7898], ["O", "1a", 0.2908, 0.716, 0.2663], ["O", "1a", 0.3218, 0.2912, 0.7936], ["O", "1a", 0.3216, 0.5208, 0.5624], ["O", "1a", 0.5067, 0.7047, 0.0151], ["O", "1a", 0.5075, 0.5187, 0.2849], ["O", "1a", 0.5156, 0.0172, 0.2525], ["O", "1a", 0.5337, 0.2354, 0.0565], ["O", "1a", 0.5392, 0.2655, 0.5557], ["O", "1a", 0.5539, 0.0152, 0.757], ["O", "1a", 0.7268, 0.7386, 0.744], ["O", "1a", 0.7357, 0.9749, 0.5239], ["O", "1a", 0.7688, 0.4758, 0.9984], ["O", "1a", 0.7748, 0.0185, 0.0664], ["O", "1a", 0.8069, 0.5049, 0.5045], ["O", "1a", 0.8188, 0.7588, 0.2952]], "relaxed_in": "r²SCAN", "starting_structure": "a guess, made by putting other elements into another crystal's structure, and relaxing or resizing it with learned potentials"}, "ground_state": {"method": "r²SCAN", "program": "dft", "energy_above_hull_meV_per_atom": 16, "magnetic_order": "none"}, "notes_on_the_results": {"notes": ["Without the coupling, neither edge is a threefold level that lies clear of the other bands, so no split-off energy is given.", "Spins at the valence edge: the band's two branches lie 21 meV apart, with their spins roughly along [3 −1 2]. The edge is a valley away from the k-points at which time reversal makes them meet, so it has no linear coefficient. Of such points the band comes nearest to the edge at the zone-boundary point k = (0, 0, 0.5), 29 meV lower, near which its branches part by 2αk, with α of 0.10 eV Å roughly along [3 −2 1], 0.07 roughly along [1 2 3], and under 0.05 at right angles to both.", "Spins at the conduction edge: the band's two branches lie within 1 meV of each other. Near Γ they have no splitting that is linear in k, or one with a coefficient under 0.05 eV Å. The fit gives about 0.007, which is too small to be resolved here."]}, "run_times": {"this_property": ["r²SCAN+SOC single point with band energies (40 atoms, 3×3×3 k-mesh, with a search for the band edges over many further k-points): 5.4 min on 16 vCPUs (AMD EPYC)."]}}